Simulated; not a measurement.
{"formula": "Sr3OSe2", "space_group": "C2/c", "property": "electric field gradients and quadrupole couplings", "method": {"name": "r²SCAN+rVV10", "program": "dft", "known_error": "In our tests on 74 crystals, 83 quadrupole couplings of various elements lay typically 10% from the measured ones, and within 25% four times in five, though small ones can be far off."}, "notes": ["The gradients are for atoms at rest. Vzz is the tensor's principal value of largest size. A coupling is the size of eQVzz/h, for the isotope's tabulated quadrupole moment Q (Stone, IAEA, INDC(NDS)-0833, 2021). A site's number counts its element's sites in the structure's order.", "The remaining notes are on the crystal's structure and ground state.", "The gap in r²SCAN+rVV10 is typically 20 to 30% too narrow, by our tests."], "values": {"sites": {"Sr1": {"Vzz_1e21_V_per_m2": -21.8, "asymmetry": 0.2, "isotope": "87Sr", "quadrupole_coupling_size_MHz": 161, "highest_NQR_line_MHz": 26.7}, "Sr2": {"Vzz_1e21_V_per_m2": 9.58, "asymmetry": 0.67, "isotope": "87Sr", "quadrupole_coupling_size_MHz": 70.6, "highest_NQR_line_MHz": 11.3}, "Sr3": {"Vzz_1e21_V_per_m2": -11.7, "asymmetry": 0.18, "isotope": "87Sr", "quadrupole_coupling_size_MHz": 86.3, "highest_NQR_line_MHz": 14.4}, "Sr4": {"Vzz_1e21_V_per_m2": -11.0, "asymmetry": 0.64, "isotope": "87Sr", "quadrupole_coupling_size_MHz": 81.4, "highest_NQR_line_MHz": 13.1}, "O": {"Vzz_1e21_V_per_m2": -0.9, "asymmetry": 0.57, "Vzz_axis": "at 33° to its shortest bond (to Sr)", "isotope": "17O", "quadrupole_coupling_size_MHz": 0.56, "highest_NQR_line_MHz": 0.159}, "Se1": {"Vzz_1e21_V_per_m2": 3.74, "asymmetry": 0.66}, "Se2": {"Vzz_1e21_V_per_m2": -4.72, "asymmetry": 0.38}}}, "structure": {"cell": {"a": 6.661, "b": 13.423, "c": 14.751, "beta": 94.46}, "sites": [["Sr", "4e", 0, 0.0118, 0.25], ["Sr", "4e", 0, 0.4008, 0.25], ["Sr", "8f", 0.1862, 0.3255, 0.8684], ["Sr", "8f", 0.2348, 0.0963, 0.5325], ["O", "8f", 0.2225, 0.4959, 0.8391], ["Se", "8f", 0.22, 0.2074, 0.3451], ["Se", "8f", 0.2398, 0.1032, 0.9263]], "relaxed_in": "r²SCAN+rVV10", "starting_structure": "a calculated one from the Alexandria database"}, "ground_state": {"method": "r²SCAN+rVV10", "program": "dft", "energy_above_hull_meV_per_atom": 109, "magnetic_order": "none"}, "notes_on_the_results": {"notes": ["By Löwdin's projections, O's p orbital along the axis of Vzz holds 1.68 electrons, and the two across it 1.66 each on average. These counts move charge from anions to cations, so they compare only between sites with like neighbours, and to about 0.03 electron. In our tests an imbalance of under 0.2 electron followed the gradient poorly."]}, "run_times": {"this_property": ["r²SCAN+rVV10 single point with electric field gradients (24 atoms, 75 k-points): 21 s on 16 vCPUs (AMD EPYC).", "r²SCAN+rVV10 single point (24 atoms, 75 k-points): 20 s on 16 vCPUs (AMD EPYC).", "Together these used 11 vCPU-minutes."]}}